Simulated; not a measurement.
{"material": "amorphous Ti₆₁Nb₃₉ oxide", "family": "optical oxide films and glasses", "design": {"base": "Nb", "second": "Ti", "second_percent": 61, "third": null, "third_percent": 0, "fourth": null, "fourth_percent": 0}, "nominal_atomic_percent": {"Nb": 12.21, "O": 68.7, "Ti": 19.09}, "method": "One cell of this glass, which learned potentials quenched from the melt and DFT then relaxed. One cell's values scatter about the glass's. Springs kept the hot anions from pairing. So fast a quench leaves more disorder than a real glass has, and the composition may really crystallise or unmix. VASP then calculated the cells in r²SCAN+rVV10 at one k-point, without spin. A cell counts as relaxed if no force is over 0.15 eV/Å. A learned potential proposes how the ions follow a strain or a field, and directions in which it slides are pinned. That can leave one cell's modulus a fifth too high. The moduli are Voigt's averages, an upper bound. Neighbours are counted within 1.32 times the cation's usual distance to its three nearest anions, and their means are over the cations. The mean bond length averages each kind of bond's median. The formation energy is from the elements' crystals and molecules, whose runs had their own cutoff and k-meshes, with no correction. The electrons' responses are plain r²SCAN's. The spectrum is of independent electrons on a finer mesh, with the empty bands raised by HSE06's shift. Tauc's line is fitted where α is 30,000 to 200,000 per cm, and no gap is given where it ends well below the cells' lowest transitions. The index is at 633 nm, from ε∞ in a finite field, with that spectrum's dispersion.", "check_against_measurements": {"summary": "Against measurements on dense films and bulk glasses of oxides and oxynitrides, this method's mean error, and its root-mean-square error in a change, were: density 1% low and 5% (45 cases); Young's modulus 18% low and 21% (29 cases); index 1% high and 3% (34 cases); dielectric constant κ 3% low and 37% (76 cases); Tauc gap 13% low and 23% (31 cases, and 1 with no value). Over amorphous materials of all sorts, they were 1% high and 2% for 50 bond lengths, and 1% high and 13% for 53 coordination numbers. No formation energy or thermal conductivity was compared.", "properties": {"density": {"bar": "met", "least_change_taken_as_resolved": "12%"}, "Young's modulus": {"bar": "missed, with an error in a change of 21% (23% among films), against a bar of 11% and 64% for predicting no change", "least_change_taken_as_resolved": "26%"}, "refractive index": {"bar": "missed, with an error in a change of 4.1% among films, against a bar of 3.5% and 19% for predicting no change", "least_change_taken_as_resolved": "7%"}, "dielectric constant κ": {"bar": "missed, with an error in a change of 37% (45% among films), against a bar of 15% and 90% for predicting no change", "least_change_taken_as_resolved": "57%"}, "Tauc gap": {"bar": "missed, with an error in a change of 23%, against a bar of 9% and 39% for predicting no change", "least_change_taken_as_resolved": "26%"}, "mean bond length": {"bar": "missed, with an error in a change of 2.7% among films, against a bar of 2% and 22% for predicting no change", "least_change_taken_as_resolved": "4%"}, "mean coordination number": {"bar": "missed, with an error in a change of 13% (15% among films), against a bar of 10% and 69% for predicting no change", "least_change_taken_as_resolved": "17%"}}}, "atoms_in_the_cell": {"Nb": 12, "O": 68, "Ti": 19}, "density_g_per_cm3": 4.077, "youngs_modulus_gpa": 99.813, "mean_coordination": 5.677, "mean_bond_length_angstrom": 1.94, "formation_energy_ev_per_atom": -3.095, "bulk_modulus_gpa": 81.513, "shear_modulus_gpa": 38.51, "failures": [], "structure_from_the_learned_potential": {"cubic_cell_side_angstrom": 10.822, "positions_angstrom": {"Nb": [[6.814, 9.294, 0.34], [5.218, 4.016, 2.803], [8.901, 4.171, 7.105], [7.92, 9.484, 7.61], [8.253, 4.929, 3.412], [5.471, 10.382, 4.984], [3.046, 10.289, 2.195], [9.78, 6.85, 9.585], [5.382, 3.457, 8.565], [2.284, 9.626, 8.731], [0.178, 3.139, 4.28], [10.339, 1.294, 8.118]], "O": [[6.538, 5.888, 3.802], [8.54, 5.976, 1.806], [3.546, 3.603, 1.959], [6.917, 0.51, 4.217], [8.296, 1.382, 1.697], [9.178, 10.743, 7.244], [2.004, 1.043, 2.749], [0.225, 2.064, 0.908], [8.924, 3.03, 3.676], [0.813, 7.765, 5.408], [1.869, 4.741, 7.357], [4.375, 4.711, 4.425], [0.915, 7.008, 2.463], [6.434, 10.107, 6.659], [5.404, 8.024, 0.135], [10.336, 3.709, 6.061], [3.798, 4.581, 9.127], [1.78, 9.617, 3.547], [8.808, 2.464, 7.891], [2.131, 3.553, 10.701], [4.251, 7.185, 3.055], [2.952, 8.605, 1.246], [0.733, 10.762, 9.066], [4.547, 3.963, 6.753], [5.939, 0.114, 0.453], [9.449, 0.688, 9.944], [0.342, 2.85, 8.889], [3.237, 0.828, 0.678], [6.373, 8.451, 4.611], [5.586, 1.611, 8.624], [6.608, 3.443, 4.355], [3.877, 10.325, 9.297], [2.113, 2.792, 5.301], [1.128, 3.506, 2.74], [5.947, 6.443, 6.143], [7.161, 3.952, 1.994], [1.468, 5.202, 4.674], [9.543, 5.543, 8.169], [2.892, 2.148, 8.016], [8.094, 6.563, 10.272], [6.503, 4.474, 9.709], [9.026, 7.105, 3.958], [0.598, 6.098, 10.197], [1.314, 8.708, 10.188], [10.681, 1.296, 4.1], [4.757, 2.808, 10.539], [8.864, 3.758, 10.768], [8.298, 7.932, 6.648], [3.281, 6.612, 5.792], [5.544, 2.175, 2.585], [4.054, 8.866, 5.309], [7.163, 8.365, 2.024], [6.883, 3.913, 7.247], [10.225, 7.843, 0.617], [0.674, 1.219, 6.704], [8.15, 5.187, 5.556], [9.688, 8.581, 8.917], [7.091, 9.297, 9.273], [2.412, 7.936, 7.912], [8.701, 9.575, 0.593], [2.915, 6.176, 0.496], [4.216, 0.777, 5.599], [2.303, 10.177, 6.843], [10.156, 4.971, 3.749], [0.452, 10.338, 1.225], [4.616, 10.259, 3.088], [5.222, 5.353, 1.213], [9.73, 9.406, 3.137]], "Ti": [[9.369, 2.032, 0.395], [7.579, 4.928, 0.327], [4.308, 7.157, 1.278], [2.384, 8.294, 6.108], [2.547, 1.36, 6.405], [6.011, 4.614, 5.701], [4.77, 7.195, 4.774], [1.338, 7.282, 0.656], [0.33, 6.559, 4.077], [4.69, 0.966, 10.259], [10.457, 9.782, 10.553], [2.788, 4.695, 5.798], [3.761, 4.425, 0.163], [0.292, 10.585, 3.098], [8.935, 8.083, 2.12], [1.923, 2.431, 1.507], [7.331, 1.945, 3.149], [1.988, 3.61, 8.763], [7.551, 7.185, 5.166]]}}, "structure_relaxed_by_dft": {"cubic_cell_side_angstrom": 10.822, "positions_angstrom": {"Nb": [[6.821, 9.308, 0.329], [5.224, 4.026, 2.796], [8.884, 4.165, 7.119], [7.934, 9.476, 7.61], [8.254, 4.916, 3.421], [5.473, 10.38, 4.983], [3.048, 10.303, 2.179], [9.775, 6.849, 9.584], [5.376, 3.459, 8.568], [2.288, 9.632, 8.731], [0.175, 3.134, 4.286], [10.337, 1.288, 8.127]], "O": [[6.538, 5.888, 3.792], [8.559, 5.97, 1.809], [3.532, 3.619, 1.961], [6.909, 0.521, 4.196], [8.288, 1.388, 1.663], [9.189, 10.737, 7.241], [2.009, 1.045, 2.758], [0.216, 2.077, 0.919], [8.931, 3.023, 3.658], [0.803, 7.769, 5.408], [1.862, 4.736, 7.363], [4.374, 4.688, 4.432], [0.91, 6.993, 2.462], [6.456, 10.106, 6.646], [5.41, 8.03, 0.143], [10.31, 3.696, 6.07], [3.797, 4.587, 9.13], [1.798, 9.626, 3.562], [8.801, 2.463, 7.917], [2.137, 3.54, 10.698], [4.251, 7.159, 3.057], [2.94, 8.594, 1.258], [0.745, 10.764, 9.067], [4.532, 3.977, 6.77], [5.941, 0.127, 0.459], [9.469, 0.689, 9.953], [0.328, 2.849, 8.92], [3.235, 0.846, 0.689], [6.37, 8.448, 4.611], [5.594, 1.603, 8.623], [6.618, 3.452, 4.331], [3.884, 10.322, 9.315], [2.12, 2.802, 5.309], [1.12, 3.5, 2.755], [5.932, 6.428, 6.131], [7.168, 3.943, 1.984], [1.465, 5.206, 4.682], [9.525, 5.555, 8.166], [2.898, 2.141, 8.036], [8.085, 6.595, 10.282], [6.512, 4.48, 9.692], [9.022, 7.098, 3.963], [0.586, 6.082, 10.208], [1.317, 8.693, 10.173], [10.69, 1.284, 4.109], [4.768, 2.822, 10.539], [8.861, 3.796, 10.758], [8.28, 7.914, 6.657], [3.271, 6.617, 5.778], [5.537, 2.187, 2.561], [4.054, 8.874, 5.323], [7.173, 8.359, 2.014], [6.872, 3.878, 7.23], [10.239, 7.85, 0.604], [0.68, 1.237, 6.712], [8.139, 5.187, 5.555], [9.696, 8.589, 8.921], [7.086, 9.304, 9.268], [2.411, 7.938, 7.906], [8.708, 9.573, 0.59], [2.924, 6.177, 0.492], [4.227, 0.783, 5.605], [2.302, 10.183, 6.847], [10.154, 4.97, 3.771], [0.483, 10.334, 1.233], [4.616, 10.251, 3.092], [5.237, 5.343, 1.195], [9.753, 9.375, 3.131]], "Ti": [[9.37, 2.062, 0.376], [7.565, 4.951, 0.329], [4.305, 7.17, 1.279], [2.381, 8.303, 6.109], [2.552, 1.37, 6.407], [6.001, 4.603, 5.697], [4.772, 7.203, 4.777], [1.331, 7.276, 0.657], [0.33, 6.557, 4.089], [4.703, 0.975, 10.241], [10.468, 9.793, 10.561], [2.791, 4.694, 5.805], [3.757, 4.43, 0.163], [0.292, 10.571, 3.115], [8.943, 8.061, 2.105], [1.93, 2.425, 1.506], [7.332, 1.945, 3.119], [1.972, 3.604, 8.767], [7.559, 7.176, 5.159]]}}, "run_times": ["melt and quench on the learned potential PET-MAD-S 1.6 (with VASP's single points, to correct its pressure), 6 runs (99 atoms): 5,924 to 7,770 s each on 4 vCPUs (AMD EPYC).", "r²SCAN+rVV10 relaxation in VASP, 6 runs (99 atoms): 345 to 3,491 s each on 16 vCPUs (AMD EPYC, Intel Xeon).", "r²SCAN response to a field in VASP, 4 runs (99 atoms): 1,299 to 3,064 s each on 16 vCPUs (AMD EPYC, Intel Xeon).", "r²SCAN+rVV10 force constants in VASP, 4 runs (99 atoms): 903 to 1,934 s each on 16 vCPUs (AMD EPYC, Intel Xeon).", "r²SCAN+rVV10 elastic constants in VASP, 6 runs (99 atoms): 1,286 to 4,042 s each on 16 vCPUs (AMD EPYC, Intel Xeon).", "HSE06 levels in VASP, 4 runs (99 atoms): 243 to 358 s each on 16 vCPUs (AMD EPYC, Intel Xeon).", "r²SCAN optical spectrum in VASP, 4 runs (99 atoms): 573 to 995 s each on 16 vCPUs (AMD EPYC, Intel Xeon)."]}